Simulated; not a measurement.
{"formula": "LaRuSi2", "space_group": "P2_1/m", "property": "relaxed structure and formation energy", "method": {"name": "r²SCAN", "program": "dft", "known_error": "On alloys and other crystals with few anions or none in our tests, it missed measured formation enthalpies by 0.05 eV per atom and volumes by 1.5% on average."}, "notes": ["A learned potential took the relaxation's first steps, and DFT finished it. No distortion of lower symmetry was looked for, except any that an order of spins or orbitals brings, so the crystal may be unstable against one.", "The hull is built from a list of measured and predicted phases of these elements, in the same method. Most of those were relaxed by a learned potential and then loosely by DFT, which in a few left the potential's cell as it was.", "In our tests the cohesive energies of 22 transition metals missed by 0.4 eV per atom on average, and a compound carries its elements' errors in proportion.", "The states at the Fermi level are averaged over about 0.1 eV.", "A label such as Si1 counts that element's sites, in the structure's order.", "The formation energy is relative to double hcp La, hcp Ru and diamond Si."], "values": {"formation_energy_eV_per_atom": -0.882, "energy_above_hull_meV_per_atom": 0, "cohesive_energy_eV_per_atom": 5.77, "band_gap_eV": 0.0, "states_at_fermi_level_per_eV_per_atom": 0.42, "unenhanced_sommerfeld_coefficient_mJ_per_K2_per_mol_of_atoms": 0.98, "density_g_per_cm3": 6.42, "volume_Å3_per_atom": 19.14, "magnetic_order": "none", "dimensions_of_bonding": 3, "is_polar": false, "nearest_neighbours_Å": {"Ru–Si": 2.39, "La–Si": 3.05}, "neighbours": {"La": "10 Si at 3.05 to 3.74 Å, 5 Ru (2 at 3.29, 1 at 3.39 and 2 at 3.58 Å) and 2 La at 3.89 Å", "Ru": "5 Si (3 at 2.39, 1 at 2.44 and 1 at 2.46 Å), 2 Ru at 3.13 Å and 5 La (2 at 3.29, 1 at 3.39 and 2 at 3.58 Å)", "Si1": "1 Ru at 2.44 Å, 2 Si at 2.55 Å and 6 La at 3.16 to 3.34 Å", "Si2": "4 Ru (3 at 2.39 and 1 at 2.46 Å), 2 Si at 2.59 Å and 3 La (1 at 3.05 and 2 at 3.16 Å) [1 more La at 3.74 Å]"}, "lowest_mixture_of_other_formulas": [{"formula": "LaRu2Si2", "space_group": "I4/mmm", "share_of_atoms": 0.481, "formation_energy_eV_per_atom": -0.944, "structure_is_from": "the Materials Project"}, {"formula": "La6Si11", "space_group": "P2_1/c", "share_of_atoms": 0.327, "formation_energy_eV_per_atom": -0.733, "structure_is_by_analogy": true}, {"formula": "La2Ru3Si5", "space_group": "P4/mnc", "share_of_atoms": 0.192, "formation_energy_eV_per_atom": -0.853, "structure_is_by_analogy": true}], "energy_above_that_mixture_meV_per_atom": -25}, "structure": {"cell": {"a": 4.54, "b": 4.12, "c": 8.39, "beta": 102.68}, "sites": [["La", "2e", 0.0924, 0.25, 0.2016], ["Ru", "2e", 0.3801, 0.25, 0.6107], ["Si", "2e", 0.4617, 0.25, 0.9077], ["Si", "2e", 0.8295, 0.25, 0.5062]], "relaxed_in": "r²SCAN", "before_relaxation": {"source": "a calculated one from the Materials Project", "space_group": "P2_1/m", "cell": {"a": 4.539, "b": 4.123, "c": 8.387, "beta": 102.75}, "sites": [["La", "2e", 0.093, 0.25, 0.2017], ["Ru", "2e", 0.3796, 0.25, 0.6106], ["Si", "2e", 0.4613, 0.25, 0.9079], ["Si", "2e", 0.8292, 0.25, 0.5058]]}}, "notes_on_the_results": {"notes": ["Another structure of this formula, one built by analogy with a form of LaFeSi₂, in space group Cmcm, lies 7 meV per atom above the crystal.", "The relaxed crystal is itself among the listed phases, one from the Materials Project, and the Materials Project or the COD lists a sample in its space group.", "No lower state came from starting with parallel or opposed spins."]}, "run_times": {"relaxation_and_ground_state": ["r²SCAN single point, 7 runs (8 atoms): from 6 s (224 k-points, light settings) to 59 s (224 k-points, spin-polarised, light settings) on 4 vCPUs, summing to 3.4 min.", "r²SCAN single point, 5 runs: from 12 s (8 atoms, 594 k-points) to 49 s (16 atoms, 112 k-points, spin-polarised, light settings) on 16 vCPUs, summing to 2.1 min.", "r²SCAN relaxation (8 atoms, 240 k-points, 7 steps): 38 s on 16 vCPUs (AMD EPYC).", "r²SCAN single point with band energies (8 atoms, 320 k-points, bands at 421 k-points): 16 s on 16 vCPUs (Intel Xeon).", "Together these used 62 vCPU-minutes."]}}